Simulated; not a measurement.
{"formula": "Ba2AuGe3", "space_group": "Fmmm", "property": "Bader charges", "method": {"name": "r²SCAN, with Bader's analysis of the density", "program": "our DFT code", "known_error": "In our tests on over 100 crystals, our DFT code's and VASP's mean charges of an element differed by 0.01 e in the median, and by about 0.3 e at most, in perchlorates, where our DFT code's match a calculation with all the electrons."}, "notes": ["Sites are numbered by element in the order of the structure's list, and are given only where an element's atoms differ by 0.05 e or more.", "A Bader charge is not an oxidation state: in a salt it's usually smaller, and in an alloy it also counts how the atoms share the space.", "Our own script averages the atoms' charges, and gives any maximum of the density on a bond between two like atoms of a non-metal or metalloid to those atoms.", "Electrons between the atoms, as in an electride, count as an atom's unless the density has a maximum there.", "The values leave out spin–orbit coupling."], "structure": {"cell": {"a": 8.826, "b": 9.942, "c": 15.248}, "sites": [["Ba", "8f", 0.25, 0.25, 0.25], ["Ba", "8h", 0, 0.2469, 0], ["Au", "8i", 0, 0, 0.3335], ["Ge", "8i", 0, 0, 0.1643], ["Ge", "16n", 0.2482, 0, 0.0822]], "relaxed_in": "r²SCAN", "starting_structure": "a calculated one, made by putting other elements into a structure from the Materials Project or the Crystallography Open Database and relaxing it with the learned potential PET-OMat"}, "values": {"mean_charges_e": {"Ba": 1.29, "Au": -0.9, "Ge": -0.56}, "charges_of_unlike_sites_e": {"Ba1": 1.31, "Ba2": 1.26}, "mean_basin_volumes_Å3": {"Ba": 28.1, "Au": 30.2, "Ge": 26.9}}, "ground_state": {"method": "r²SCAN", "program": "our DFT code", "energy_above_hull_meV_per_atom": 0, "magnetic_order": "none"}, "run_times": {"this_property": ["Our DFT code, r²SCAN single point with Bader charges (12 atoms, 288 k-points): 16 s on 16 vCPUs (AMD EPYC)."]}}